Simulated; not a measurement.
{"formula": "Mg3P2", "space_group": "Ia-3", "property": "point defect", "of": {"defect": "Al on Mg's site"}, "method": {"name": "HSE06 supercell at one k-point, with the atoms held where r²SCAN left them after a search in PBEsol, and corrected for its size", "program": "VASP 6.6.1, with our DFT code for the band gap and the permittivities, and pydefect 0.10.1 for the correction"}, "notes": ["Charges from +1 to −1 were calculated, in a supercell of 80 atoms whose images lie 12.0 Å apart. There, at one mean-value k-point, away from Γ, VASP relaxed twelve defect structures with PBEsol, and then, with r²SCAN, the best at each charge that the defect held. A relaxation stops, often at its first step in the second functional, once it is predicted to gain under 4 meV more in the first or 8 meV in the second, and that gain is counted. One that runs out of steps may have up to 50 meV left. The size correction (after Kumagai and Oba) uses a static permittivity of 11.0.", "Only the nearest neighbours are listed, so longer bonds may be left out.", "A shallow level's depth isn't the hybrid's own, since the model takes its mass and permittivity from the study in r²SCAN.", "The remaining notes are on the crystal's structure and ground state.", "The gap in r²SCAN is typically 20 to 30% too narrow, by our tests."], "caution": "Some of these results are doubtful; see the notes after them.", "values": {"host_band_gap_eV": 2.24, "stable_charges": [1, 0], "transition_levels": [{"charges": "+1/0", "above_valence_band_eV": 2.2, "below_conduction_band_eV": 0.04, "kind": "shallow donor"}]}, "structure": {"cell": {"a": 12.011}, "sites": [["Mg", "48e", 0.1038, 0.1362, 0.6299], ["P", "8a", 0, 0, 0], ["P", "24d", 0.2737, 0, 0.25]], "relaxed_in": "r²SCAN", "starting_structure": "a measured one from the Crystallography Open Database"}, "ground_state": {"method": "r²SCAN", "program": "our DFT code", "energy_above_hull_meV_per_atom": 0, "magnetic_order": "none"}, "notes_on_the_results": {"notes": ["VASP then ran HSE06 on two of the defect's structures and on the perfect cell, with the atoms held. Those are the states that were stable in r²SCAN or might become so, and the hybrid hasn't tested any other charge. The valence-band top is the perfect cell's highest level, moved by r²SCAN's step from its k-point to the true top, and the gap of 2.2 eV is HSE06's by our DFT code.", "As the Fermi level rises through the gap, the defect's charge goes from +1 to 0. (+1/0) is shallow: no deeper state of its electron was found, and a hydrogen-like model with a calculated band mass of 0.35 free-electron masses binds it by roughly 0.04 eV. No negative state was found to be stable in the gap.", "Counting from the valence-band top, the study from r²SCAN's energies, in the same gap, has (+1/0) shallow, about 0.04 eV from the conduction-band bottom by a hydrogen-like model.", "At a charge of +1, it has 4 P at 2.41 to 2.45 Å, where Mg had 4 P at 2.53 to 2.63 Å.", "In HSE06 some of the charge is in a band at a charge of 0, so that state is left out.", "These further numbers aren't settled. A state at a charge of 0 isn't counted, since some of the charge is in a band. If it is counted, then by HSE06's own states, at +1 and 0, (+1/0) lies 0.15 eV inside the conduction band. The energy of so spread an electron depends on the cell. At its one k-point, the perfect crystal's lowest empty level lies 0.46 eV above the conduction-band bottom, and the electron gains up to 0.08 eV by exchange with itself."], "on_the_method": {"known_error": "Twenty donors' levels were 0.13 eV from measured ones on average, but the eight deeper than 0.1 eV were 0.3 off and the worst 1.2."}}, "run_times": {"this_property": ["Our DFT code, r²SCAN single point (40 atoms, 3×3×3 k-mesh): 14 s on 4 vCPUs (AMD EPYC).", "Our DFT code, HSE06 single point (40 atoms, 3×3×3 k-mesh): 93 s on 32 vCPUs (AMD EPYC).", "Our DFT code, r²SCAN single point with band energies (40 atoms, 3×3×3 k-mesh, bands at 4 k-points): 8 s on 16 vCPUs (AMD EPYC).", "Our DFT code, r²SCAN DFPT Γ-point phonons, permittivity and Born charges with their ground state (40 atoms, 3×3×3 k-mesh, further k-points of its own for the field's response): 2.4 min on 16 vCPUs (AMD EPYC).", "pydefect, finite-size charge corrections, 12 runs: 2 to 3 s each on 4 vCPUs, summing to 27 s.", "Its runs, timed or not, include those on the perfect crystal, and the semilocal search for the defect's structures."]}}